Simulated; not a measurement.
{"property": "how strain changes a hop's barrier", "host": "zinc-blende BN", "formula": "BN", "defect": "an interstitial Al", "symbol": "Al_i", "method": "Plane-wave PAW DFT, in a supercell of 256 sites with one k-point away from Γ, Gaussian smearing of 0.01 eV and no symmetry, at 0 K and without vibrations, dispersion or spin–orbit coupling. The starts are the lowest form and the highest saddle of the lowest path for long-range travel that a search with elastic bands had found in r²SCAN, without strain and with an older build. r²SCAN relaxed the atoms to 0.005 eV/Å without strain, and to 0.01 at each strain of the series. The saddle, to twice those forces, came from a minimum-mode search that tested its curvature and order once but not its ends, and was mostly followed by relaxations across that mode and our own Newton steps along it. HSE06 and PBEsol each moved the atoms again, without strain. Each method has its own lattice and elastic constants, and its cutoff's middle is 570 eV in r²SCAN, 510 eV in HSE06 and 510 eV in PBEsol. Each relaxed cell was searched for lower electronic states. A strained one starts from the unstrained structure and magnetic order, so another form may come lower under strain. Dipoles come from the stress less the perfect supercell's, averaged over the defect's own symmetry. Charged formation energies have Kumagai and Oba's correction, with r²SCAN's static permittivity and its slope in the strain. Their dipoles take the band edge's own slope, in place of the program's estimated offset. A barrier is a plain difference of energies.", "known_error": "This kind missed its check against measurements. The main methods missed five measured migration volumes, all small, by 93% of their mean size on average. Only one was in a host with a gap, germanium, where r²SCAN has the right sign but over twice the size. No saddle's anisotropy was checked. A migration volume can depend on the supercell's size, mostly in oxides and Ge. In r²SCAN a larger supercell changed 13 of 77 migration volumes by over 10% and 0.5 Å³, with a median of 19% among those. Ten of them were among the 32 in oxides, and two among the five in Ge.", "definitions": "Strain and stress are positive in tension. The conventional cell's a lies along x and its b in the plane of x and y, and tensors are listed as xx, yy, zz, yz, xz and xy. The elastic dipole is minus the formation energy's slope in the strain, with the atoms' chemical potentials fixed. The relaxation volume is that energy's slope in the pressure, where 1 Å³ is 6.24 meV/GPa. It's the crystal's change of volume at a fixed number of sites. An atom's listed neighbours are only its nearest, and may leave out bonds that are over about a tenth longer. A charged defect's values depend on where its electrons go, and have the Fermi level tied to the valence band's top unless they name the conduction band. Where a strain splits either edge, dipoles and slopes take its mean. The barrier is the saddle's energy over the lowest form's, which needn't lie beside it, and leaves out the defect's formation. The migration dipole is the saddle's less the mean over the lowest form's orientations, and a positive migration volume means that pressure raises the barrier. Under biaxial strain the crystal is a film on the named plane with a free face, and under uniaxial stress a bar along the named direction with free sides, both by linear elasticity. Slopes are for the printed orientation under each equivalent plane or direction. The series takes at each sign the one that lowers the energy most, as if the defect could turn, and does so for the form and the saddle separately, so it gives the easiest copy of this hop, which needn't be enough for long-range travel. The barrier's slopes hold only while a strain splits the lowest form's orientations by less than kT.", "notes": ["In its lowest form the added Al has taken a site of B, and the lattice nearby has made room for the B that it ousted.", "This charge needn't be the stable one at a given Fermi level.", "In r²SCAN the search for lower electronic states lowered the saddle by 0.09 eV, and the values are for that lower state.", "The series has no value for the saddle at any strain, since its run didn't finish."], "host_crystal": {"space_group": "F-43m", "a_b_c_Å": {"r²SCAN": [3.61, 3.61, 3.61], "HSE06": [3.596, 3.596, 3.596], "PBEsol": [3.606, 3.606, 3.606]}, "volume_per_atom_Å3": {"r²SCAN": 5.88, "HSE06": 5.81, "PBEsol": 5.86}, "bulk_modulus_GPa": {"r²SCAN": 390, "HSE06": 404, "PBEsol": 386}, "elastic_constants_in_r²SCAN_GPa": {"C11": 823, "C12": 174, "C44": 467}, "band_gap_eV": {"r²SCAN": 5.0, "HSE06": 5.8, "PBEsol": 4.29}, "gap_under_pressure_meV_per_GPa": {"r²SCAN": 3.3, "HSE06": 3.3, "PBEsol": 2.7}}, "lowest_form": {"charge": 1, "net_spin_μB": 0, "structure_in_r²SCAN": {"point_group_within_0.04_Å": "m", "in_words": "One Al has 4 N at 1.75 to 1.79 Å, and lies on a site of B, which in the perfect crystal has 4 neighbours at a mean 1.56 Å. One B lies between the sites, with 2 N at 1.39 to 1.42 Å and 1 B at 1.44 Å. One B lies between the sites, with 2 N at 1.43 Å and 1 B at 1.44 Å. A site of B, which in the perfect crystal has 4 neighbours at a mean 1.56 Å, is empty, with 4 N at 1.70 to 1.86 Å from its middle. The host's other largest moves are N by 0.33 Å and N by 0.32 Å.", "nearest_atoms_Å": ["Al -0.01 1.36 1.36", "B -0.71 -0.51 -0.51", "B 0.72 -0.44 -0.44", "N -1.17 -1.44 -1.44", "N -1.22 0.42 0.42", "N 1.13 -1.35 0.58", "N 1.13 0.58 -1.35", "N -1.01 2.38 2.38", "N 1.03 2.38 0.38", "N 1.03 0.38 2.38"]}, "elastic_dipole_eV": {"r²SCAN": [66.7, 38.9, 38.9, -0.4, 4.3, 4.3], "HSE06": [66.8, 39.7, 39.7, -0.3, 4.9, 4.9], "PBEsol": [63.6, 38.5, 38.5, -0.4, 5.3, 5.3]}, "relaxation_volume_Å3": {"r²SCAN": 19.8, "HSE06": 19.3, "PBEsol": 19.5}, "relaxation_volume_with_the_Fermi_level_at_the_conduction_band_Å3": {"r²SCAN": 20.3, "HSE06": 19.9, "PBEsol": 19.9}}, "saddle": {"charge": 1, "net_spin_μB": 0, "structure_in_r²SCAN": {"point_group_within_0.04_Å": "1", "in_words": "One Al lies between the sites, with 6 N at 1.74 to 2.10 Å and 4 B at 1.85 to 1.97 Å. One B lies between the sites, with 3 N at 1.47 to 1.60 Å and 1 Al at 1.92 Å. A site of B, which in the perfect crystal has 4 neighbours at a mean 1.56 Å, is empty, with 3 N at 1.63 to 1.67 Å and 1 N at 1.87 Å from its middle. The host's other largest moves are B by 0.44 Å, B by 0.40 Å and N by 0.31 Å.", "nearest_atoms_Å": ["B 0.60 -0.61 -0.03", "Al -0.70 0.78 -0.30", "N 1.08 -1.13 1.26", "N 1.09 0.74 -0.66", "N -0.80 -1.11 -0.63", "N -0.99 0.92 1.40", "B -1.89 1.89 0.58", "N -0.95 2.62 -0.42", "N -2.63 0.74 -0.56", "B 0.40 1.50 -1.76", "B -1.79 -0.26 -1.57", "N -0.78 0.71 -2.40"]}, "Bader_charges_and_volumes_in_r²SCAN": "Al +2.53 e and 2.6 Å³; B +1.52 e and 3.1 Å³", "elastic_dipole_eV": {"r²SCAN": [41.8, 36.0, 35.3, 17.0, -17.0, -18.0], "HSE06": [42.5, 35.8, 35.3, 16.9, -18.0, -18.8], "PBEsol": [40.4, 34.8, 34.0, 14.5, -16.1, -16.9]}, "relaxation_volume_Å3": {"r²SCAN": 15.5, "HSE06": 15.0, "PBEsol": 15.1}, "relaxation_volume_with_the_Fermi_level_at_the_conduction_band_Å3": {"r²SCAN": 16.0, "HSE06": 15.5, "PBEsol": 15.5}}, "hop": {"largest_moves_between_its_ends": "B by (1.8, -0.7, -1.9) Å, Al by (0.0, -1.9, 1.7) Å and B by (0.0, 1.3, 1.9) Å", "barrier_eV": {"r²SCAN": 4.13, "HSE06": 4.15, "PBEsol": 3.41}, "migration_dipole_eV": {"r²SCAN": [-6.4, -12.2, -12.9, 17.0, -17.0, -18.0], "HSE06": [-6.2, -13.0, -13.5, 16.9, -18.0, -18.8], "PBEsol": [-6.5, -12.1, -12.9, 14.5, -16.1, -16.9]}, "migration_volume_Å3": {"r²SCAN": -4.3, "HSE06": -4.3, "PBEsol": -4.4}, "slopes_of_the_barrier": {"meV_per_%_of_biaxial_strain": {"(0 0 1)": {"r²SCAN": 131, "HSE06": 132, "PBEsol": 127}, "(0 1 0)": {"r²SCAN": 142, "HSE06": 140, "PBEsol": 138}, "(1 0 0)": {"r²SCAN": 224, "HSE06": 237, "PBEsol": 221}}, "meV_per_%_of_strain_under_uniaxial_stress": {"[1 1 0]": {"r²SCAN": 245, "HSE06": 253, "PBEsol": 231}, "[1 -1 0]": {"r²SCAN": -113, "HSE06": -119, "PBEsol": -103}, "[1 0 -1]": {"r²SCAN": -98, "HSE06": -108, "PBEsol": -89}, "[0 1 1]": {"r²SCAN": -56, "HSE06": -47, "PBEsol": -32}, "[0 1 -1]": {"r²SCAN": 282, "HSE06": 287, "PBEsol": 255}, "[1 0 1]": {"r²SCAN": 240, "HSE06": 248, "PBEsol": 229}}}, "classical_rates_with_an_assumed_prefactor_of_1e13_per_s": {"at_400_°C": {"log10_of_hops_per_s": {"r²SCAN": -17.9, "HSE06": -18.0, "PBEsol": -12.5}, "factor_at_1_GPa_of_pressure": {"r²SCAN": 1.6, "HSE06": 1.6, "PBEsol": 1.6}, "range_of_the_methods_in_decades": 5.5}}}, "agreement_of_the_methods": "Each of the defect's volumes and slopes has 3 methods. Of the 14 that aren't close to zero, they agree on every sign, and their range is a median 6% of the largest size.", "series_in_r²SCAN": {"hydrostatic_pressure": {"volume_change_%": [-1.5, 0.0, 1.5], "pressure_GPa": [6.04, 0.0, -5.69], "lowest_form": {"mean_distance_from_Al_to_its_4_nearest_N_Å": [1.759, 1.768, 1.776]}, "saddle": {"mean_distance_from_Al_to_its_4_nearest_N_Å": [null, 1.835, null]}, "barrier_eV": [null, 4.131, null]}, "biaxial_strain_on_(0 0 1)_unless_another_is_named": {"strain_%": [-2.0, -1.0, 0.0, 1.0, 2.0], "stress_GPa": [-19.91, -9.59, 0.0, 8.9, 17.17], "volume_change_per_unit_strain": 1.58, "lowest_form": {"plane": ["(1 0 0)", "(1 0 0)", null, "(0 0 1)", "(0 0 1)"], "mean_distance_from_Al_to_its_4_nearest_N_Å": [1.751, 1.759, 1.768, 1.777, 1.787]}, "saddle": {"mean_distance_from_Al_to_its_4_nearest_N_Å": [null, null, 1.835, null, null]}, "barrier_eV": [null, null, 4.131, null, null]}, "uniaxial_stress_along_[1 1 0]_unless_another_is_named": {"strain_%": [-1.0, 0.0, 1.0], "stress_GPa": [-9.6, 0.0, 8.99], "volume_change_per_unit_strain": 0.79, "lowest_form": {"direction": ["[0 1 1]", null, "[1 1 0]"], "mean_distance_from_Al_to_its_4_nearest_N_Å": [1.764, 1.768, 1.774]}, "saddle": {"mean_distance_from_Al_to_its_4_nearest_N_Å": [null, 1.835, null]}, "barrier_eV": [null, 4.131, null]}}, "run_times": ["r²SCAN relaxation and search for lower states of the perfect supercell, in the DFT code (256 atoms): 100 s on 8 vCPUs (AMD EPYC).", "r²SCAN relaxation and search for lower states, in the DFT code (257 atoms): 171 s on 8 vCPUs (AMD EPYC 9755).", "r²SCAN relaxations and searches for lower states under strain of the perfect supercell, in the DFT code, 7 runs (256 atoms): 153 to 431 s each on 8 vCPUs (AMD EPYC).", "r²SCAN relaxations and searches for lower states under strain, in the DFT code (257 atoms): 1,520 s on 8 vCPUs (Intel Xeon).", "r²SCAN saddle search and search for lower states, in the DFT code (257 atoms): 6,593 s on 8 vCPUs (Intel Xeon).", "HSE06 relaxation and search for lower states of the perfect supercell, in the DFT code (256 atoms): 29 s on one H200.", "HSE06 relaxation and search for lower states, in the DFT code (257 atoms): 48 s on one H100.", "HSE06 saddle search and search for lower states, in the DFT code (257 atoms): 756 s on one H100.", "PBEsol relaxation and search for lower states of the perfect supercell, in the DFT code (256 atoms): 63 s on 8 vCPUs (AMD EPYC).", "PBEsol relaxation and search for lower states, in the DFT code (257 atoms): 107 s on 8 vCPUs (AMD EPYC 9755).", "PBEsol saddle search and search for lower states, in the DFT code (257 atoms): 699 s on 8 vCPUs (AMD EPYC 9755)."]}